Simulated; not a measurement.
{"formula": "SnGeS3", "space_group": "P2_1/c", "property": "formation and cohesive energy", "units": {"formation energy": "eV per atom", "cohesive energy": "eV per atom"}, "notes": ["The measured volume is a single paper's, mostly at room temperature, and other papers' can differ from it by 1 or 2%.", "These energies are for 0 K, without zero-point motion, and without spin–orbit coupling unless their method names it.", "The starting structure is a measured one from the Crystallography Open Database, with 20 atoms in the primitive cell.", "A method without structure_from relaxed the crystal itself. Its time sums all of its runs on this crystal, with any search of magnetic orders. A method with structure_from starts from that ground state, whose runs its time leaves out, and so does one with relaxed_again_from, which then relaxes the crystal by its own method. Runs on elements and free atoms, which many crystals share, are mostly left out too. Machines differ, so like runs' times can differ severalfold. K-points are counted before symmetry."], "caution": "Some of these results are doubtful; see the notes after them.", "calculated": {"the local density approximation": [{"method": "LDA", "program": "our DFT code", "notes": ["Its PAW files were made for PBE, and in tests two programs' LDA formation energies typically differed by 0.01 eV per atom, and by 0.02 in oxides."], "values": {"formation energy": -0.408}, "volume_above_measured_percent": -7.6, "vCPU_hours": 0.31, "longest_run": "Our DFT code, LDA relaxation (20 atoms, 20 k-points, 11 steps): 46 s on 4 vCPUs (Intel Xeon)"}], "GGAs": [{"method": "BLYP", "program": "our DFT code", "caution": "Some of these results are doubtful; see the notes after them.", "values": {"formation energy": -0.403}, "volume_above_measured_percent": 112.6, "vCPU_hours": 0.66, "longest_run": "Our DFT code, BLYP relaxation (20 atoms, 20 k-points, 30 steps): 56 s on 16 vCPUs (AMD EPYC)"}, {"method": "PBE", "program": "VASP 6.6.1", "values": {"formation energy": -0.391}, "volume_above_measured_percent": 15.6}, {"method": "PBE", "program": "our DFT code", "values": {"formation energy": -0.396}, "volume_above_measured_percent": 15.8, "vCPU_hours": 0.25, "longest_run": "Our DFT code, PBE single point (20 atoms, 20 k-points, spin-polarised): 25 s on 4 vCPUs (Intel Xeon)"}, {"method": "PBEsol", "program": "our DFT code", "values": {"formation energy": -0.402}, "volume_above_measured_percent": -2.5, "vCPU_hours": 0.26, "longest_run": "Our DFT code, PBEsol single point (20 atoms, 20 k-points, spin-polarised): 20 s on 4 vCPUs (AMD EPYC)"}, {"method": "PBEsol", "program": "VASP 6.6.1", "values": {"formation energy": -0.398}, "volume_above_measured_percent": -2.4}, {"method": "revPBE", "program": "our DFT code", "caution": "Some of these results are doubtful; see the notes after them.", "values": {"formation energy": -0.376}, "volume_above_measured_percent": 52.6, "vCPU_hours": 0.36, "longest_run": "Our DFT code, revPBE relaxation (20 atoms, 12 k-points, 12 steps): 39 s on 4 vCPUs (AMD EPYC)"}, {"method": "RPBE", "program": "our DFT code", "caution": "Some of these results are doubtful; see the notes after them.", "values": {"formation energy": -0.38}, "volume_above_measured_percent": 44.1, "vCPU_hours": 0.39, "longest_run": "Our DFT code, RPBE relaxation (20 atoms, 12 k-points, 13 steps): 31 s on 4 vCPUs (AMD EPYC)"}], "GGAs with dispersion forces": [{"method": "BEEF-vdW", "program": "VASP 6.6.1", "values": {"formation energy": -0.424}, "volume_above_measured_percent": 16.2}, {"method": "optB86b-vdW", "program": "VASP 6.6.1", "values": {"formation energy": -0.434}, "volume_above_measured_percent": -0.7}, {"method": "optB88-vdW", "program": "VASP 6.6.1", "values": {"formation energy": -0.448}, "volume_above_measured_percent": 2.1}, {"method": "PBE+D3", "program": "our DFT code", "values": {"formation energy": -0.426}, "volume_above_measured_percent": -2.5, "vCPU_hours": 0.23, "longest_run": "Our DFT code, PBE+D3 single point (20 atoms, 20 k-points, spin-polarised): 17 s on 4 vCPUs (AMD EPYC)"}, {"method": "rev-vdW-DF2", "program": "VASP 6.6.1", "values": {"formation energy": -0.434}, "volume_above_measured_percent": 0.1}, {"method": "revPBE+D3", "program": "our DFT code", "values": {"formation energy": -0.443}, "volume_above_measured_percent": -5.8, "vCPU_hours": 0.36, "longest_run": "Our DFT code, revPBE+D3 relaxation (20 atoms, 20 k-points, 14 steps): 30 s on 16 vCPUs (AMD EPYC)"}, {"method": "rVV10", "program": "VASP 6.6.1", "values": {"formation energy": -0.432}, "volume_above_measured_percent": 2.8}, {"method": "vdW-DF-cx", "program": "VASP 6.6.1", "values": {"formation energy": -0.424}, "volume_above_measured_percent": -3.1}, {"method": "vdW-DF2", "program": "VASP 6.6.1", "values": {"formation energy": -0.454}, "volume_above_measured_percent": 16.3}, {"method": "vdW-DF3-opt2", "program": "VASP 6.6.1", "values": {"formation energy": -0.433}, "volume_above_measured_percent": -1.3}], "meta-GGAs": [{"method": "MS2", "program": "VASP 6.6.1", "values": {"formation energy": -0.427}, "volume_above_measured_percent": 6.7}, {"method": "OFR2", "program": "VASP 6.6.1", "notes": ["In our tests this functional took one or more elements, which it isn't run on, to energies that seem too low by over 0.1 eV per atom. A compound could do the same."], "values": {"formation energy": -0.412}, "volume_above_measured_percent": 0.7}, {"method": "r²SCAN", "program": "our DFT code", "values": {"formation energy": -0.446, "cohesive energy": 3.65}, "volume_above_measured_percent": 9.1, "vCPU_hours": 0.31, "longest_run": "Our DFT code, r²SCAN single point (20 atoms, 20 k-points, spin-polarised): 16 s on 4 vCPUs (AMD EPYC)"}, {"method": "r²SCAN", "program": "VASP 6.6.1", "values": {"formation energy": -0.448, "cohesive energy": 3.62}, "volume_above_measured_percent": 8.8}, {"method": "r²SCAN", "program": "ABINIT 10.8.3", "values": {"formation energy": -0.442}, "volume_above_measured_percent": 9.2}, {"method": "r²SCAN+D3", "program": "our DFT code", "values": {"formation energy": -0.452}, "volume_above_measured_percent": 1.0, "vCPU_hours": 0.34, "longest_run": "Our DFT code, r²SCAN+D3 single point (20 atoms, 20 k-points, spin-polarised): 36 s on 4 vCPUs (Intel Xeon)"}, {"method": "r²SCAN+D4", "program": "our DFT code", "values": {"formation energy": -0.456}, "volume_above_measured_percent": 4.0, "vCPU_hours": 0.35, "longest_run": "Our DFT code, r²SCAN+D4 single point (20 atoms, 20 k-points, spin-polarised): 37 s on 4 vCPUs (Intel Xeon)"}, {"method": "r²SCAN+rVV10", "program": "our DFT code", "values": {"formation energy": -0.454, "cohesive energy": 3.8}, "volume_above_measured_percent": 0.1, "vCPU_hours": 0.52, "longest_run": "Our DFT code, r²SCAN+rVV10 relaxation (20 atoms, 20 k-points, 12 steps): 22 s on 16 vCPUs (AMD EPYC)"}, {"method": "SCAN", "program": "VASP 6.6.1", "values": {"formation energy": -0.425}, "volume_above_measured_percent": 6.7}, {"method": "r²SCAN+rVV10, corrected for spin–orbit coupling", "program": "our DFT code", "structure_from": "r²SCAN+rVV10", "spin_orbit_shift_from": {"formation energy": "r²SCAN+rVV10+SOC in our DFT code"}, "values": {"formation energy": -0.448}, "vCPU_hours": 0.067, "longest_run": "Our DFT code, r²SCAN+rVV10+SOC single point with band energies (20 atoms, 12 k-points, bands at 15 k-points): 15 s on 16 vCPUs (AMD EPYC)"}, {"method": "r²SCAN, corrected for spin–orbit coupling", "program": "our DFT code", "structure_from": "r²SCAN", "spin_orbit_shift_from": {"formation energy": "r²SCAN+SOC in our DFT code"}, "values": {"formation energy": -0.441}, "vCPU_hours": 0.071, "longest_run": "Our DFT code, r²SCAN+SOC single point with band energies (20 atoms, 12 k-points, bands at 14 k-points): 16 s on 16 vCPUs (AMD EPYC)"}], "hybrid functionals": [{"method": "B3LYP", "program": "our DFT code", "caution": "Some of these results are doubtful; see the notes after them.", "values": {"formation energy": -0.44}, "volume_above_measured_percent": 81.9, "vCPU_hours": 1.9, "longest_run": "Our DFT code, B3LYP relaxation (20 atoms, 12 k-points, 22 steps): 4.0 min on 16 vCPUs (AMD EPYC)"}, {"method": "HSE06", "program": "our DFT code", "values": {"formation energy": -0.426}, "volume_above_measured_percent": 15.5, "vCPU_hours": 1.0, "longest_run": "Our DFT code, HSE06 relaxation (20 atoms, 12 k-points, 10 steps): 97 s on 16 vCPUs (AMD EPYC)"}, {"method": "HSE06", "program": "VASP 6.6.1", "values": {"formation energy": -0.417}, "volume_above_measured_percent": 13.7}, {"method": "HSE06+D3", "program": "our DFT code", "values": {"formation energy": -0.455}, "volume_above_measured_percent": -5.0, "vCPU_hours": 0.95, "longest_run": "Our DFT code, HSE06+D3 relaxation (20 atoms, 12 k-points, 10 steps): 83 s on 16 vCPUs (AMD EPYC)"}, {"method": "HSEsol", "program": "our DFT code", "values": {"formation energy": -0.428}, "volume_above_measured_percent": 2.4, "vCPU_hours": 3.6, "longest_run": "Our DFT code, HSEsol relaxation (20 atoms, 12 k-points, 9 steps): 8.8 min on 16 vCPUs (AMD EPYC)"}, {"method": "PBE0", "program": "our DFT code", "values": {"formation energy": -0.43}, "volume_above_measured_percent": 15.4, "vCPU_hours": 1.1, "longest_run": "Our DFT code, PBE0 relaxation (20 atoms, 12 k-points, 10 steps): 1.9 min on 16 vCPUs (AMD EPYC)"}, {"method": "r²SCAN0", "program": "our DFT code", "values": {"formation energy": -0.455}, "volume_above_measured_percent": 10.6, "vCPU_hours": 0.96, "longest_run": "Our DFT code, r²SCAN0 relaxation (20 atoms, 12 k-points, 10 steps): 86 s on 16 vCPUs (AMD EPYC)"}, {"method": "r²SCANh", "program": "our DFT code", "values": {"formation energy": -0.45}, "volume_above_measured_percent": 9.6, "vCPU_hours": 0.83, "longest_run": "Our DFT code, r²SCANh relaxation (20 atoms, 12 k-points, 7 steps): 63 s on 16 vCPUs (AMD EPYC)"}, {"method": "HSE06, corrected for spin–orbit coupling", "program": "our DFT code", "structure_from": "HSE06", "spin_orbit_shift_from": {"formation energy": "r²SCAN+SOC in our DFT code"}, "values": {"formation energy": -0.421}, "vCPU_hours": 0.37, "longest_run": "Our DFT code, HSE06+SOC single point (20 atoms, 8 k-points): 72 s on 16 vCPUs (AMD EPYC)"}]}, "without_a_value": [{"methods": ["AM05 in VASP"], "why": "It ran, and gave no value of this that we count. Its report says: Elemental S couldn't be calculated in AM05, so there is no formation energy."}, {"methods": ["revTPSS in VASP"], "why": "Our set-up doesn't run it."}, {"methods": ["r²SCAN-L in VASP"], "why": "Our set-up doesn't run it."}], "notes_on_the_results": {"notes_on_several_methods": [{"methods": ["BLYP", "revPBE", "RPBE", "B3LYP"], "note": "Its relaxation moved far from the starting structure, so its bonding may differ from the real crystal's."}, {"methods": ["BLYP", "revPBE", "RPBE", "B3LYP"], "note": "Its layers, chains or molecules are all but unbound in this functional, so its volume probably depends on where the relaxation stopped."}]}}